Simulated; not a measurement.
{"formula": "Li2Ta4O11", "space_group": "R-3c", "property": "elastic stiffness", "method": {"name": "r²SCAN, from the stresses under strains of about 1% with the atoms relaxed, at 0 K", "program": "dft", "known_error": "In our tests of r²SCAN on semiconductors and insulators without moments, the bulk modulus was typically 6% from the measured one (167 crystals), and the shear modulus 4%, mostly too high (57)."}, "notes": ["The constants are the independent ones, in Voigt's notation, with x along a and y in the plane of a and b.", "The first three moduli are a polycrystal's, as Hill's means of Reuss's and Voigt's bounds, and they give the sound speeds and the Debye temperature. The hydrostatic bulk modulus is a single crystal's, in the limit of zero pressure. The minimum conductivity is Cahill's estimate of what vibrations alone would carry in the same solid fully disordered, at high temperature, and isn't the crystal's.", "An elastically stable crystal can still have unstable vibrations.", "The values leave out spin–orbit coupling.", "The remaining notes are on the crystal's structure and ground state.", "In a wide-gap oxide of Ti, V, Nb, Ta, Mo or W, the gap in r²SCAN is typically 0 to 15% below the measured edge of absorption, by our tests.", "With spin–orbit coupling a gap in r²SCAN is usually too narrow, so it needn't be nearer the real one than the gap without."], "caution": "Some of these results are doubtful; see the notes after them.", "structure": {"cell": {"a": 6.219, "c": 36.579}, "sites": [["Li", "12c", 0, 0, 0.1476], ["Ta", "6b", 0, 0, 0], ["Ta", "18e", 0.3586, 0, 0.25], ["O", "12c", 0, 0, 0.0933], ["O", "18e", 0.756, 0, 0.25], ["O", "36f", 0.0575, 0.2872, 0.531]], "relaxed_in": "r²SCAN", "starting_structure": "a calculated one from the Materials Project"}, "values": {"bulk_modulus_GPa": 170, "shear_modulus_GPa": 52.7, "young_modulus_GPa": 143, "poisson_ratio": 0.36, "elastically_stable": true, "elastic_constants_GPa": {"C11": 235, "C12": 195, "C13": 92.4, "C33": 302, "C44": 95.4, "C14": -9.6}, "density_g_per_cm3": 7.43, "hydrostatic_bulk_modulus_GPa": 170, "bulk_modulus_bounds_GPa": [170, 170], "shear_modulus_bounds_GPa": [37.0, 68.4], "universal_anisotropy_index": 4.2, "bulk_over_shear_modulus": 3.22, "young_moduli_along_x_y_z_GPa": [69.9, 69.9, 262], "linear_compressibilities_along_x_y_z_per_TPa": [1.86, 1.86, 2.18], "longitudinal_sound_speed_km_per_s": 5.69, "transverse_sound_speed_km_per_s": 2.66, "mean_sound_speed_km_per_s": 3.0, "debye_temperature_K": 390, "minimum_lattice_thermal_conductivity_W_per_m_K": 1.2}, "ground_state": {"method": "r²SCAN", "program": "dft", "energy_above_hull_meV_per_atom": 31, "magnetic_order": "none"}, "notes_on_the_results": {"notes": ["The crystal is so anisotropic that its polycrystal's shear modulus, and what follows from that, is only a rough guide."]}, "run_times": {"this_property": ["r²SCAN relaxation in a fixed cell for the elastic constants, 5 runs (34 atoms, 50 k-points): from 8 s (1 step) to 45 s (6 steps) on 16 vCPUs, summing to 2.1 min."]}}